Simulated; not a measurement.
{"material": "amorphous Al₉₂Ti₈ oxide", "family": "amorphous high-κ oxides", "design": {"base": "Al", "second": "Ti", "second_percent": 8, "third": null, "third_percent": 0, "fourth": null, "fourth_percent": 0, "nitrogen": 0}, "nominal_atomic_percent": {"Al": 36.22, "O": 60.63, "Ti": 3.15}, "method": "One cell of this glass, which learned potentials quenched from the melt and DFT then relaxed. One cell's values scatter about the glass's. Springs kept the hot anions from pairing. So fast a quench leaves more disorder than a real glass has, and the composition may really crystallise or unmix. VASP then calculated the cells in r²SCAN+rVV10 at one k-point, without spin. A cell counts as relaxed if no force is over 0.15 eV/Å. A learned potential proposes how the ions follow a strain or a field, and directions in which it slides are pinned. That can leave one cell's modulus a fifth too high. The moduli are Voigt's averages, an upper bound. Neighbours are counted within 1.32 times the cation's usual distance to its three nearest anions, and their means are over the cations. The mean bond length averages each kind of bond's median. The formation energy is from the elements' crystals and molecules, whose runs had their own cutoff and k-meshes, with no correction. The electrons' responses are plain r²SCAN's. The spectrum is of independent electrons on a finer mesh, with the empty bands raised by HSE06's shift. Tauc's line is fitted where α is 30,000 to 100,000 per cm, and no gap is given where it ends well below the cells' lowest transitions. The index is at 633 nm, from ε∞ in a finite field, with that spectrum's dispersion.", "check_against_measurements": {"summary": "Against measurements on dense films and bulk glasses of oxides and oxynitrides, this method's mean error, and its root-mean-square error in a change, were: density 1% low and 5% (45 cases); Young's modulus 18% low and 21% (29 cases); index 1% high and 3% (34 cases); dielectric constant κ 3% low and 37% (76 cases); Tauc gap 13% low and 23% (31 cases, and 1 with no value). Over amorphous materials of all sorts, they were 1% high and 2% for 50 bond lengths, and 1% high and 13% for 53 coordination numbers. No formation energy or thermal conductivity was compared.", "properties": {"density": {"bar": "met", "least_change_taken_as_resolved": "12%"}, "Young's modulus": {"bar": "missed, with an error in a change of 21% (23% among films), against a bar of 11% and 64% for predicting no change", "least_change_taken_as_resolved": "26%"}, "refractive index": {"bar": "missed, with an error in a change of 4.1% among films, against a bar of 3.5% and 19% for predicting no change", "least_change_taken_as_resolved": "7%"}, "dielectric constant κ": {"bar": "missed, with an error in a change of 37% (45% among films), against a bar of 15% and 90% for predicting no change", "least_change_taken_as_resolved": "57%"}, "Tauc gap": {"bar": "missed, with an error in a change of 23%, against a bar of 9% and 39% for predicting no change", "least_change_taken_as_resolved": "26%"}, "mean bond length": {"bar": "missed, with an error in a change of 2.7% among films, against a bar of 2% and 22% for predicting no change", "least_change_taken_as_resolved": "4%"}, "mean coordination number": {"bar": "missed, with an error in a change of 13% (15% among films), against a bar of 10% and 69% for predicting no change", "least_change_taken_as_resolved": "17%"}}}, "atoms_in_the_cell": {"Al": 36, "O": 60, "Ti": 3}, "density_g_per_cm3": 3.386, "youngs_modulus_gpa": 161.057, "mean_coordination": 4.821, "mean_bond_length_angstrom": 1.828, "formation_energy_ev_per_atom": -3.245, "static_dielectric_constant": 10.478, "refractive_index": 1.762, "tauc_gap_ev": 4.005, "bulk_modulus_gpa": 138.045, "shear_modulus_gpa": 61.682, "electronic_dielectric_constant": 3.044, "hse06_gap_between_levels_at_gamma_ev": 4.512, "failures": [], "structure_from_the_learned_potential": {"cubic_cell_side_angstrom": 10.07, "positions_angstrom": {"Al": [[7.867, 9.931, 9.083], [8.912, 1.62, 6.564], [7.668, 5.36, 2.629], [2.508, 8.036, 3.184], [5.417, 4.33, 3.823], [3.733, 2.082, 5.035], [10.033, 6.608, 1.997], [0.65, 9.3, 5.412], [1.265, 0.837, 8.326], [6.916, 2.679, 1.712], [3.483, 3.302, 7.943], [4.279, 0.655, 7.621], [4.775, 6.504, 1.786], [5.598, 8.992, 3.38], [9.308, 1.12, 3.338], [3.707, 9.974, 1.347], [1.693, 6.026, 7.84], [4.506, 2.794, 0.738], [5.693, 7.019, 5.968], [0.117, 3.411, 8.632], [2.575, 8.387, 9.004], [1.512, 2.164, 1.113], [7.61, 4.675, 5.7], [2.246, 5.102, 0.269], [7.871, 5.236, 9.87], [3.652, 8.847, 5.795], [0.529, 9.574, 1.086], [5.496, 8.305, 9.167], [8.563, 8.054, 4.2], [7.06, 2.229, 4.702], [6.877, 9.37, 6.438], [4.866, 5.721, 8.771], [3.407, 5.301, 5.778], [8.033, 8.402, 1.262], [0.33, 5.968, 4.933], [2.268, 4.897, 2.946]], "O": [[0.644, 7.408, 7.954], [5.126, 2.374, 7.791], [1.364, 9.57, 9.525], [0.232, 2.757, 7.022], [2.859, 1.588, 8.213], [2.171, 1.936, 4.189], [5.314, 6.733, 0.152], [1.451, 6.591, 3.3], [3.965, 4.97, 7.43], [7.636, 1.641, 2.97], [7.489, 0.731, 5.637], [5.457, 8.831, 5.194], [3.774, 3.984, 9.705], [9.065, 5.505, 6.141], [7.542, 3.07, 6.419], [6.177, 2.152, 0.151], [0.702, 2.046, 9.585], [3.918, 7.026, 5.629], [8.586, 3.855, 8.991], [5.975, 5.337, 5.545], [6.797, 8.924, 0.066], [3.653, 4.724, 4.094], [3.208, 1.573, 0.958], [4.279, 7.848, 2.858], [2.243, 8.949, 4.695], [1.701, 5.694, 6.118], [8.146, 6.532, 1.185], [5.336, 2.681, 4.66], [7.848, 4.132, 1.363], [9.753, 8.311, 2.042], [0.408, 0.312, 6.795], [0.732, 5.93, 0.665], [5.973, 5.802, 2.852], [1.502, 4.482, 8.683], [3.146, 9.072, 7.484], [8.231, 8.983, 7.626], [7.264, 8.52, 2.952], [3.263, 5.704, 1.652], [4.954, 0.247, 2.507], [5.313, 3.356, 2.197], [1.809, 3.774, 1.607], [8.96, 9.773, 0.366], [2.883, 6.615, 9.076], [3.994, 0.604, 5.868], [9.464, 9.666, 4.191], [9.992, 7.688, 5.4], [2.187, 9.141, 1.858], [7.461, 7.706, 5.688], [2.893, 3.251, 6.161], [0.422, 1.112, 2.025], [4.022, 9.07, 9.904], [8.086, 1.413, 8.252], [5.534, 7.146, 7.772], [8.221, 6.463, 8.622], [5.783, 9.746, 7.874], [9.514, 2.114, 4.792], [7.411, 4.041, 4.002], [0.885, 4.381, 4.122], [6.311, 4.625, 8.982], [8.979, 6.271, 3.535]], "Ti": [[1.121, 2.949, 5.228], [8.99, 7.252, 7.302], [6.81, 2.886, 8.434]]}}, "structure_relaxed_by_dft": {"cubic_cell_side_angstrom": 10.058, "positions_angstrom": {"Al": [[7.859, 9.933, 9.082], [8.913, 1.615, 6.558], [7.654, 5.351, 2.627], [2.501, 8.025, 3.176], [5.406, 4.31, 3.799], [3.732, 2.077, 5.023], [10.001, 6.587, 1.977], [0.648, 9.294, 5.398], [1.259, 0.831, 8.319], [6.915, 2.655, 1.691], [3.444, 3.315, 7.944], [4.276, 0.669, 7.618], [4.765, 6.509, 1.794], [5.595, 8.993, 3.393], [9.308, 1.123, 3.335], [3.713, 9.96, 1.349], [1.786, 5.975, 7.797], [4.508, 2.789, 0.727], [5.668, 7.015, 5.972], [0.129, 3.409, 8.637], [2.551, 8.367, 8.993], [1.527, 2.157, 1.116], [7.576, 4.681, 5.702], [2.255, 5.105, 0.272], [7.873, 5.231, 9.866], [3.637, 8.846, 5.79], [0.524, 9.575, 1.086], [5.486, 8.289, 9.16], [8.544, 8.045, 4.209], [7.064, 2.229, 4.694], [6.876, 9.361, 6.445], [4.846, 5.705, 8.788], [3.42, 5.286, 5.744], [8.026, 8.404, 1.266], [0.316, 5.958, 4.907], [2.251, 4.896, 2.933]], "O": [[0.702, 7.351, 7.922], [5.106, 2.403, 7.776], [1.333, 9.545, 9.507], [0.236, 2.763, 7.02], [2.848, 1.591, 8.205], [2.163, 1.955, 4.181], [5.312, 6.721, 0.162], [1.435, 6.586, 3.303], [3.874, 5.02, 7.441], [7.64, 1.647, 2.967], [7.484, 0.736, 5.637], [5.451, 8.817, 5.201], [3.809, 4.017, 9.702], [9.041, 5.502, 6.126], [7.525, 3.074, 6.417], [6.17, 2.145, 0.135], [0.702, 2.039, 9.586], [3.89, 7.024, 5.622], [8.582, 3.845, 8.988], [5.925, 5.323, 5.546], [6.803, 8.893, 0.052], [3.641, 4.701, 4.068], [3.217, 1.564, 0.937], [4.277, 7.853, 2.865], [2.236, 8.946, 4.682], [1.689, 5.629, 6.071], [8.127, 6.524, 1.191], [5.335, 2.671, 4.649], [7.835, 4.119, 1.362], [9.751, 8.291, 2.006], [0.406, 0.317, 6.781], [0.686, 5.836, 0.67], [5.959, 5.788, 2.849], [1.552, 4.438, 8.665], [3.136, 9.062, 7.482], [8.244, 8.974, 7.628], [7.255, 8.508, 2.957], [3.235, 5.744, 1.659], [4.952, 0.26, 2.517], [5.317, 3.346, 2.183], [1.862, 3.758, 1.601], [8.929, 9.815, 0.401], [2.873, 6.603, 9.117], [3.989, 0.607, 5.866], [9.452, 9.652, 4.177], [9.985, 7.679, 5.396], [2.186, 9.135, 1.852], [7.449, 7.692, 5.696], [2.911, 3.248, 6.149], [0.442, 1.116, 2.036], [4.011, 9.056, 9.896], [8.087, 1.416, 8.233], [5.516, 7.131, 7.771], [8.246, 6.457, 8.629], [5.779, 9.744, 7.873], [9.499, 2.122, 4.793], [7.396, 4.044, 4.004], [0.845, 4.365, 4.069], [6.318, 4.635, 8.944], [8.961, 6.272, 3.532]], "Ti": [[1.118, 2.975, 5.224], [9.015, 7.239, 7.304], [6.81, 2.895, 8.399]]}}, "run_times": ["melt and quench on the learned potential PET-MAD-S 1.6 (with VASP's single points, to correct its pressure), 6 runs (99 to 102 atoms): 6,086 to 7,013 s each on 4 vCPUs (AMD EPYC, Intel Xeon).", "r²SCAN+rVV10 relaxation in VASP, 6 runs (99 to 102 atoms): 290 to 685 s each on 16 vCPUs (AMD EPYC).", "r²SCAN response to a field in VASP, 4 runs (99 atoms): 800 to 1,155 s each on 16 vCPUs (AMD EPYC).", "r²SCAN+rVV10 force constants in VASP, 4 runs (99 atoms): 338 to 1,841 s each on 16 vCPUs (AMD EPYC, Intel Xeon).", "r²SCAN+rVV10 elastic constants in VASP, 6 runs (99 to 102 atoms): 629 to 994 s each on 16 vCPUs (AMD EPYC, Intel Xeon).", "HSE06 levels in VASP, 4 runs (99 atoms): 88 to 131 s each on 16 vCPUs (AMD EPYC, Intel Xeon).", "r²SCAN optical spectrum in VASP, 4 runs (99 atoms): 317 to 488 s each on 16 vCPUs (AMD EPYC, Intel Xeon)."]}